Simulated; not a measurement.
{"formula": "LaV3O9", "space_group": "P2_1/m", "property": "point defect", "of": {"defect": "Cl on O's site", "site": ["O", "2e", 0.0654, 0.25, 0.3532]}, "method": {"name": "r²SCAN supercell at one k-point, searched from several starting structures in PBEsol, corrected for its size, and set against HSE06's band edges", "program": "VASP 6.6.1, with our DFT code for the band edges and the permittivity, and pydefect 0.10.1 for the correction", "known_error": "Twenty donors' levels were 0.15 eV from measured ones on average, but the seven deeper than 0.1 eV were 0.4 off and the worst 1.4; formation energies were 0.5 eV off for Schottky and Frenkel pairs, nearly all in halides, and a like calculation of neutral oxygen vacancies was 0.8 eV off."}, "notes": ["Charges from +1 to −1 were calculated, in a supercell of 78 atoms whose images lie 9.5 Å apart. There, at one mean-value k-point, away from Γ, VASP relaxed ten defect structures with PBEsol, and then, with r²SCAN, the best at each charge that the defect held. A relaxation stops, often at its first step in the second functional, once it is predicted to gain under 4 meV more in the first or 8 meV in the second, and that gain is counted. One that runs out of steps may have up to 50 meV left. The size correction (after Kumagai and Oba) uses a static permittivity of 10 to 20 by axis. Of three sites it is on the one that is lowest at a charge of +1, by 0.03 and 1.00 eV in PBEsol. Its other charges were started only there, and on another site its levels may differ. Of the six sites that O has, only three were calculated.", "Each charge's spin was chosen in PBEsol, at a k-point that splits degenerate levels, so a higher one may be the true one. Only the nearest neighbours are listed, so longer bonds may be left out. In such a compound of V, HSE06's gap may be too wide as well as too narrow, and the levels' depths err with it. The edges' error also passes into the formation energies of charged states, and of those with a shallow or localised carrier.", "The remaining notes are on the crystal's structure and ground state.", "In our tests on thirteen oxides of pentavalent V, the gap in r²SCAN was from 13% narrower than the measured one to 30% wider, and more often wider."], "caution": "Some of these results are doubtful; see the notes after them.", "values": {"host_band_gap_eV": 4.2, "stable_charges": [1, 0], "further_charges_may_be_stable": true, "transition_levels": [{"charges": "+1/0", "above_valence_band_eV": 2.74, "below_conduction_band_eV": 1.47}], "formation_energy_with_fermi_level_at_valence_band_top_eV": {"+1": -0.98, "0": 1.75}, "formation_energy_with_fermi_level_in_mid_gap_eV": 1.12, "growth_for_these_energies": {"favours_the_defect": "most", "chemical_potentials_from_elements_at_0_K_eV": {"Cl": -1.2, "O": -1.38}, "in_equilibrium_with": ["the phases into which the crystal would decompose, in its place", "Cl₂ gas at 1000 K and 1 bar", "solid LaVO₄ from the Materials Project", "solid V₆O₁₃ from the Materials Project"]}, "unpaired_electrons": {"+1": 0, "0": 1}, "capture_of_a_carrier": {"charge_before": 0, "captures": "hole", "zero_phonon_line_eV": 2.74, "relaxation_energy_eV": 0.88, "mean_phonon_energy_meV": 75, "huang_rhys_factor": 11.7, "classical_barrier_to_nonradiative_capture_eV": 0.97, "emission_peak_if_radiative_eV": 1.85, "emission_width_at_300_K_eV": 0.64}}, "structure": {"cell": {"a": 4.974, "b": 9.489, "c": 7.44, "beta": 100.25}, "sites": [["La", "2e", 0.0784, 0.25, 0.0009], ["V", "2e", 0.7358, 0.25, 0.3487], ["V", "4f", 0.4441, 0.5725, 0.3011], ["O", "2e", 0.0654, 0.25, 0.3532], ["O", "2e", 0.6141, 0.25, 0.125], ["O", "2e", 0.7165, 0.25, 0.723], ["O", "4f", 0.2227, 0.0089, 0.1442], ["O", "4f", 0.2817, 0.1096, 0.7815], ["O", "4f", 0.3883, 0.5926, 0.5598]], "relaxed_in": "r²SCAN", "starting_structure": "a calculated one from the Materials Project"}, "ground_state": {"method": "r²SCAN", "program": "our DFT code", "energy_above_hull_meV_per_atom": 14, "magnetic_order": "none"}, "notes_on_the_results": {"notes": ["Aligned by the mean electrostatic potential, HSE06's valence-band top lies 0.69 eV below r²SCAN's, and its conduction-band bottom 0.62 eV above r²SCAN's, whose gap is 2.89 eV with the supercell's settings. Unless it is said below, a deep level stays put while those edges move, so its depth changes by that edge's shift.", "At a charge of +1, it has 1 V at 2.12 Å, where O had 1 V at 1.63 Å, and lies 0.5 Å off the site. At a charge of 0, with one unpaired electron and 86% of the atoms' spin on one V, it has 1 V at 2.21 Å and 1 La at 3.04 Å, where O had 1 V at 1.63 Å and 1 La at 2.63 Å, and lies 0.5 Å off the site. At a charge of −1, with two unpaired electrons and 79% of the atoms' spin on one V, it has 1 V at 2.24 Å and 1 La at 3.01 Å, where O had 1 V at 1.63 Å and 1 La at 2.63 Å, and lies 0.5 Å off the site.", "These energies put the crystal 14 meV per atom above its competing phases of other formulas, which is within the functional's error, so it is taken as level with them, which narrows the chemical potentials' range or fixes them.", "At a charge of 0 the defect can capture a hole from the valence-band top, which frees 2.74 eV. The atoms then move, by 2.2 amu^½ Å in mass-weighted distance, and give 0.88 eV to phonons, so the emission peaks at 1.85 eV. Of that relaxation, 0.27 eV is the correction for the cell's size, mostly for the ions' polarisation beyond it. The motion and its forces are only those within the cell. By the forces that set off that motion, the phonons' mean energy is 75 meV, and so the Huang–Rhys factor is 12. That makes the band 0.61 eV wide at half its height in the cold, and 0.64 eV at 300 K. The two states' parabolas cross 0.97 eV up, which is the classical barrier to capture without light. Any error in HSE06's gap passes into these energies. Stiff modes rule the phonons' mean energy, so the Huang–Rhys factor is a lower bound. The hole is taken from its band's edge, though by this method it first traps itself in this crystal, by 0.57 eV, which would lower the zero-phonon line by as much. In our tests in GaN, this method's emission peaks were 0.15 to 0.9 eV too low.", "At a charge of −1, but for the move of the conduction-band bottom to HSE06's, electrons are bound hardly more deeply than in the perfect crystal, if at all, and may lie on the host. So that charge isn't counted. Whether a charge more negative than 0 is stable isn't known, since that turns on an energy that this method can't give.", "These numbers aren't settled, and are only for information. With the Fermi level at the valence-band top, the formation energy came out at 5.29 eV at a charge of −1. Counted from the valence-band top, the runs put the level (0/−1) at 3.54 eV.", "Cl₂ and O₂ are taken as no richer than at 1000 K and 1 bar, and all else is at 0 K. With the Fermi level less than 0.98 eV above the valence-band top its energy is below zero, so it would form until it had pushed the Fermi level back."]}, "run_times": {"this_property": ["Our DFT code, r²SCAN single point (26 atoms, 24 k-points): 10 s on 4 vCPUs (AMD EPYC).", "Our DFT code, HSE06 single point with band energies (26 atoms, 24 k-points, bands at 3 k-points): 2.2 min on 16 vCPUs (AMD EPYC).", "Our DFT code, r²SCAN single point with band energies (26 atoms, 63 k-points, bands at 4 k-points): 9 s on 16 vCPUs (AMD EPYC).", "Our DFT code, r²SCAN DFPT Γ-point phonons, permittivity and Born charges with their ground state (26 atoms, 48 k-points, further k-points of its own for the field's response): 98 s on 16 vCPUs (AMD EPYC).", "pydefect, finite-size charge corrections, 12 runs: 2 to 3 s each on 4 vCPUs (AMD EPYC), summing to 30 s.", "Its runs, timed or not, include those on the perfect crystal, and any on an element, but not those behind its hull of competing phases."]}}